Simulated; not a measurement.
{"formula": "Na4GaBr5", "space_group": "C2/m", "property": "Bader charges", "method": {"name": "r²SCAN+rVV10, with Bader's analysis of the density", "program": "our DFT code", "known_error": "In our tests on over 100 crystals, our DFT code's and VASP's mean charges of an element differed by 0.01 e in the median, and by about 0.3 e at most, in perchlorates, where our DFT code's match a calculation with all the electrons."}, "notes": ["Sites are numbered by element in the order of the structure's list, and are given only where an element's atoms differ by 0.05 e or more.", "A Bader charge is not an oxidation state: in a salt it's usually smaller, and in an alloy it also counts how the atoms share the space.", "Our own script averages the atoms' charges, and gives any maximum of the density on a bond between two like atoms of a non-metal or metalloid to those atoms.", "The remaining notes are on the crystal's structure and ground state.", "The gap of a halide in r²SCAN+rVV10 is typically 25 to 35% too narrow, by our tests."], "values": {"mean_charges_e": {"Na": 0.87, "Ga": 0.65, "Br": -0.83}, "charges_of_unlike_sites_e": {"Br1": -0.87, "Br2": -0.84, "Br3": -0.8}, "mean_basin_volumes_Å3": {"Na": 9.6, "Ga": 23.2, "Br": 40.9}}, "structure": {"cell": {"a": 14.045, "b": 4.202, "c": 10.39, "beta": 119.69}, "sites": [["Na", "4i", 0.2033, 0, 0.7958], ["Na", "4i", 0.4039, 0, 0.6022], ["Ga", "2a", 0, 0, 0], ["Br", "2c", 0, 0, 0.5], ["Br", "4i", 0.2032, 0, 0.3095], ["Br", "4i", 0.3929, 0, 0.1064]], "relaxed_in": "r²SCAN+rVV10", "starting_structure": "a calculated one from the Alexandria database"}, "ground_state": {"method": "r²SCAN+rVV10", "program": "our DFT code", "energy_above_hull_meV_per_atom": 50, "magnetic_order": "none"}, "run_times": {"this_property": ["Our DFT code, r²SCAN+rVV10 single point with Bader charges (10 atoms, 144 k-points): 8 s on 16 vCPUs (Intel Xeon)."]}}